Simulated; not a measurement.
{"formula": "BaAg2HfF8", "space_group": "P2/m", "property": "phonon spectrum", "method": {"name": "harmonic phonons by finite displacements in r²SCAN", "program": "Our DFT code for the forces and phonopy 4.13 for the interpolation, with our own scripts for the force constants and sums", "known_error": "In our tests of r²SCAN, 11 of 136 crystals with a measured structure had an imaginary mode, and in 7 crystals whose lowest mode was at 20i to 73i cm⁻¹, VASP's lay within 9 cm⁻¹ of it."}, "notes": ["The force constants are from frozen waves at 8 distinct wavevectors, on a superlattice that is at least 8 Å across.", "The LO–TO splitting is from Born charges and ε∞ found by perturbation theory in our DFT code with r²SCAN.", "The zone's boundary is listed only where a wave doubles the cell.", "The dispersion's lines are in the reciprocal axes of the conventional cell, and run from Γ up to the wave that doubles the primitive cell. A point with * is interpolated, which is least sure for the lowest branches, and can make a real mode imaginary. At ζ = 0 the longitudinal modes have their shift for that direction. On a superlattice under 10 Å across, a low mode with * can be off by half or more, as one was in our test of HfVGe.", "A negative frequency is an imaginary one.", "Wavevectors q are in the reciprocal axes of the conventional cell.", "The values leave out spin–orbit coupling.", "The remaining notes are on the crystal's structure and ground state.", "r²SCAN puts Cu's and Ag's filled d levels too high, so such a compound's gap is typically 1 to 2 eV too narrow, and can close."], "caution": "Some of these results are doubtful; see the notes after them.", "structure": {"cell": {"a": 4.454, "b": 7.858, "c": 5.586, "beta": 95.83}, "sites": [["Ag", "2i", 0, 0.2472, 0], ["Ba", "1g", 0.5, 0, 0.5], ["Hf", "1h", 0.5, 0.5, 0.5], ["F", "2m", -0.0207, 0, 0.2459], ["F", "2n", 0.1121, 0.5, 0.2834], ["F", "4o", 0.3922, 0.3061, 0.7121]], "relaxed_in": "r²SCAN", "starting_structure": "a calculated one from the Alexandria database"}, "values": {"has_imaginary_modes": true, "most_imaginary_frequency_cm-1": -72, "most_imaginary_at": "q = (0, 1/2, 0)", "highest_frequency_cm-1": 578, "optical_frequencies_at_gamma_cm-1": [-70, 42, 44, 60, 70, 70, 78, 98, 103, 107, 119, 130, 148, 161, 161, 184, 197, 204, 205, 215, 218, 227, 243, 267, 277, 286, 333, 416, 460, 461, 473, 477, 574], "frequencies_at_zone_boundary_cm-1": {"q = (0, 1/2, 0)": [-72, 22, 24, 34, 42, 55, 58, 67, 82, 84, 99, 111, 115, 119, 120, 147, 157, 169, 183, 190, 204, 207, 213, 226, 237, 267, 275, 277, 322, 332, 418, 459, 461, 473, 532, 575], "q = (0, 0, 1/2)": [-51, 27, 30, 42, 45, 51, 56, 62, 70, 81, 85, 109, 120, 128, 128, 132, 178, 183, 190, 197, 216, 219, 230, 236, 245, 252, 262, 282, 285, 309, 427, 453, 466, 474, 525, 573], "q = (0, 1/2, 1/2)": [-49, 27, 41, 42, 47, 50, 61, 74, 74, 85, 103, 103, 115, 125, 126, 140, 186, 188, 188, 198, 204, 217, 226, 242, 242, 257, 263, 284, 288, 303, 426, 465, 465, 478, 513, 573], "q = (1/2, 0, 1/2)": [-24, 25, 32, 38, 56, 65, 68, 72, 78, 82, 88, 92, 114, 131, 142, 161, 170, 172, 199, 200, 202, 214, 237, 237, 239, 248, 270, 274, 277, 304, 440, 454, 454, 466, 492, 577], "q = (1/2, 1/2, 1/2)": [-17, 18, 42, 47, 61, 67, 70, 73, 88, 90, 94, 104, 109, 113, 130, 154, 166, 180, 189, 203, 203, 222, 236, 236, 248, 251, 268, 271, 273, 305, 440, 454, 460, 466, 489, 577], "q = (1/2, 1/2, 0)": [-15, 20, 49, 50, 50, 55, 64, 65, 81, 86, 91, 95, 114, 116, 132, 152, 157, 169, 173, 191, 194, 202, 206, 239, 242, 266, 273, 286, 301, 313, 435, 463, 470, 473, 485, 578], "q = (1/2, 0, 0)": [-6, 14, 42, 48, 54, 59, 64, 66, 71, 76, 81, 90, 94, 132, 143, 151, 159, 170, 172, 190, 194, 212, 217, 242, 243, 254, 256, 296, 307, 311, 434, 460, 463, 476, 488, 578]}, "dispersion_cm-1": {"(ζ, 0, 0)": {"ζ = 0": [-48, 0, 0, 0, 44, 54, 61, 70, 78, 78, 98, 103, 107, 119, 130, 148, 161, 161, 187, 197, 204, 215, 218, 227, 243, 267, 277, 278, 286, 333, 441, 460, 473, 477, 494, 574], "ζ = 1/4*": [-26, 24, 27, 41, 51, 60, 66, 74, 76, 80, 85, 101, 114, 115, 137, 143, 161, 163, 165, 187, 193, 215, 222, 234, 254, 260, 265, 284, 303, 323, 437, 459, 471, 474, 491, 577], "ζ = 1/2": [-6, 14, 42, 48, 54, 59, 64, 66, 71, 76, 81, 90, 94, 132, 143, 151, 159, 170, 172, 190, 194, 212, 217, 242, 243, 254, 256, 296, 307, 311, 434, 460, 463, 476, 488, 578]}, "(0, ζ, 0)": {"ζ = 0": [-70, 0, 0, 0, 42, 44, 60, 70, 70, 78, 98, 103, 107, 119, 140, 154, 161, 161, 184, 197, 204, 205, 215, 227, 233, 260, 277, 286, 318, 333, 416, 460, 461, 473, 532, 574], "ζ = 1/4*": [-71, 12, 18, 34, 44, 49, 57, 60, 78, 82, 99, 101, 116, 116, 136, 150, 155, 167, 184, 194, 204, 206, 214, 226, 235, 263, 277, 281, 320, 332, 417, 460, 461, 473, 532, 574], "ζ = 1/2": [-72, 22, 24, 34, 42, 55, 58, 67, 82, 84, 99, 111, 115, 119, 120, 147, 157, 169, 183, 190, 204, 207, 213, 226, 237, 267, 275, 277, 322, 332, 418, 459, 461, 473, 532, 575]}, "(0, 0, ζ)": {"ζ = 0": [-68, 0, 0, 0, 44, 47, 62, 70, 71, 78, 98, 103, 109, 119, 130, 148, 161, 168, 197, 199, 204, 209, 218, 227, 243, 261, 267, 277, 286, 333, 421, 460, 473, 477, 520, 574], "ζ = 1/4*": [-59, 18, 19, 45, 45, 48, 58, 63, 67, 75, 97, 110, 111, 123, 129, 141, 168, 180, 196, 199, 206, 217, 218, 228, 245, 259, 264, 278, 285, 323, 424, 456, 470, 476, 522, 574], "ζ = 1/2": [-51, 27, 30, 42, 45, 51, 56, 62, 70, 81, 85, 109, 120, 128, 128, 132, 178, 183, 190, 197, 216, 219, 230, 236, 245, 252, 262, 282, 285, 309, 427, 453, 466, 474, 525, 573]}}, "density_of_states": {"bin_width_cm-1": 40, "percent_of_modes": [5, 17, 12, 8, 11, 10, 10, 6, 1, 0, 2, 8, 3, 0, 3], "percent_imaginary": 2.8}, "mean_frequency_cm-1": null, "zero_point_energy_meV_per_atom": null, "vibrational_entropy_J_per_K_mol_atoms": null, "isochoric_heat_capacity_J_per_K_mol_atoms": null}, "ground_state": {"method": "r²SCAN", "program": "our DFT code", "energy_above_hull_meV_per_atom": 97, "magnetic_order": "none"}, "notes_on_the_results": {"notes": ["There are imaginary modes at 8 of the 8 wavevectors that were calculated. The lowest calculated mode is 72i cm⁻¹ at q = (0, 1/2, 0). It has 82% of its kinetic energy on F and 17% on Hf. F moves furthest. So the crystal would distort at 0 K, unless zero-point motion prevents it. Heat can make such a structure stable, which harmonic phonons can't show.", "The optical frequencies at Γ are without the shift of the longitudinal modes, which takes none above the highest.", "The sums over the modes don't count as values, since they need every mode to be real. With every imaginary mode, which is 2.8% of all, taken as a real one of the same size, the sums over the zone give a mean frequency of 206 cm⁻¹, a zero-point energy of 38.3 meV per atom, and at 298 K an entropy of 34.2 and a heat capacity of 22.3 J/(K·mol of atoms). The lowest gap in the spectrum runs from 333 to 416 cm⁻¹."]}, "run_times": {"this_property": ["Our DFT code, r²SCAN single point, 27 runs (12 atoms, 96 k-points): 25 to 29 s each on 4 vCPUs (Intel Xeon), summing to 12 min.", "Our DFT code, r²SCAN single point, 77 runs (24 atoms, 48 k-points): 10 to 21 s each on 16 vCPUs, summing to 19 min.", "Our DFT code, r²SCAN DFPT permittivity and Born charges with their ground state (12 atoms, 84 k-points, further k-points of its own for the field's response): 23 s on 16 vCPUs (AMD EPYC).", "phonopy, phonon spectrum and thermal properties from given force constants (12 atoms): 4 s on 4 vCPUs (AMD EPYC).", "phonopy, phonon density of states from given force constants (12 atoms): 2 s on 4 vCPUs (AMD EPYC).", "phonopy, phonon dispersion from given force constants (12 atoms): 2 s on 4 vCPUs (AMD EPYC).", "Together these used 6.0 vCPU-hours."]}}